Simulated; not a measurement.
{"formula": "FeTi2(PO4)3", "space_group": "R-3c", "property": "magnetic ground state among collinear orders", "method": {"name": "r²SCAN", "program": "dft", "known_error": "On insulators without a U in our tests, it told rightly whether a magnet has a net moment or is an antiferromagnet in 124 of 135, missed measured ordered moments by 0.4 μB on average, and gave an order to 9 of 22 that really have none. Its competing phases and elements may have used any of our builds. Put on one zero, their energies agreed within 0.13 meV per atom in nine of ten, but about one magnetic run in fifty ended in another state."}, "notes": ["The moments are spins alone, and a site's is that within a sphere whose radius is about 0.4 of its atom's shortest bond.", "A label such as O2 counts that element's sites, in the structure's order."], "caution": "Some of these results are doubtful; see the notes after them.", "values": {"magnetic_order": "ferrimagnetic", "kind_of_order_is_decided_in_this_method": false, "net_moment_μB_per_formula_unit": 3.0, "magnetisation_T": 0.16, "site_moments_μB": {"Fe": 3.46, "Ti": -0.33, "O2": 0.03}, "list_of_orders": [{"order": "spins opposed in all of the Fe–Ti pairs at 2.91 Å, none of the Ti–Ti pairs at 4.38 Å and 1/3 of the Fe–Ti pairs at 5.01 Å", "energy_meV_per_magnetic_atom": -14.0}, {"order": "the ground state's order (spins opposed in all of the Fe–Ti pairs at 2.91 Å, none of the Ti–Ti pairs at 4.38 Å and all of the Fe–Ti pairs at 5.01 Å)", "energy_meV_per_magnetic_atom": -1.4}, {"order": "spins opposed in none of the Fe–Ti pairs at 2.91 Å, none of the Ti–Ti pairs at 4.38 Å and 2/3 of the Fe–Ti pairs at 5.01 Å", "energy_meV_per_magnetic_atom": -0.6}, {"order": "parallel spins", "energy_meV_per_magnetic_atom": 0}]}, "structure": {"cell": {"a": 8.628, "c": 20.443}, "sites": [["Fe", "6b", 0, 0, 0], ["Ti", "12c", 0, 0, 0.1418], ["P", "18e", 0.2924, 0, 0.25], ["O", "36f", 0.0073, 0.1953, 0.3111], ["O", "36f", 0.0194, 0.1863, 0.9243]], "relaxed_in": "r²SCAN", "starting_structure": "a calculated one from the Materials Project"}, "ground_state": {"method": "r²SCAN", "program": "dft", "energy_above_hull_meV_per_atom": 21}, "notes_on_the_results": {"notes": ["By their coarse meshes of k-points, the list's energies can be several meV off.", "In r²SCAN+U the crystal comes out ferromagnetic instead.", "The magnetic order is undecided, since the lowest states are too close to rank with confidence. One of them has opposed spins and no net moment, and the values are for another. Spins are opposed in all of the Fe–Ti pairs at 2.90 Å.", "This is the lowest state found from 11 collinear starts. The list's distances and energies, per Fe or Ti atom, are from rougher runs with fewer k-points, on the structure to which parallel spins first relaxed. With the two compared states relaxed and with the full k-points, this state lies 17.1 meV per Fe or Ti atom below parallel spins. The order that is lowest in the list ends 0.4 meV per Fe or Ti atom above this one. The list leaves out further states, from +1.1 up.", "Parallel spins gain 1.7 meV per Fe or Ti atom by a distortion that changes the crystal's symmetry, to which an opposed order led, and the comparison allows for that.", "A distortion to a lower symmetry strains the crystal by up to 0.5% and shifts atoms by up to 0.03 Å, which is averaged out in the structure that is given. Before that averaging, Fe has 6 O (2 at 2.14, 2 at 2.19 and 2 at 2.20 Å); Ti has 6 O at 1.91 to 2.07 Å.", "Without a U, the gap in r²SCAN of a compound with moments on an open d shell can be several times too narrow."]}}